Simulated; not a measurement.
{"formula": "C5H5NO2", "space_group": "P2_12_12_1", "property": "Bader charges", "method": {"name": "r²SCAN+rVV10, with Bader's analysis of the density", "program": "our DFT code", "known_error": "In our tests on over 100 crystals, our DFT code's and VASP's mean charges of an element differed by 0.01 e in the median, and by about 0.3 e at most, in perchlorates, where our DFT code's match a calculation with all the electrons."}, "notes": ["Sites are numbered by element in the order of the structure's list, and are given only where an element's atoms differ by 0.05 e or more.", "A Bader charge is not an oxidation state: in a salt it's usually smaller, and in an alloy it also counts how the atoms share the space.", "Our own script averages the atoms' charges, and gives any maximum of the density on a bond between two like atoms of a non-metal or metalloid to those atoms.", "The remaining notes are on the crystal's structure and ground state.", "In a crystal of molecules, the gap in r²SCAN+rVV10 was typically 35 to 45% narrower than by G₀W₀ in our tests."], "caution": "The crystal's structure or ground state is in some doubt; see the notes after the results.", "structure": {"cell": {"a": 5.19, "b": 8.544, "c": 11.049}, "sites": [["C", "4a", 0.0577, 0.182, 0.0975], ["C", "4a", 0.0901, 0.0498, 0.0306], ["C", "4a", 0.1573, 0.6907, 0.3239], ["C", "4a", 0.175, 0.4353, 0.815], ["C", "4a", 0.2145, 0.5705, 0.885], ["H", "4a", 0.0088, 0.4303, 0.756], ["H", "4a", 0.0383, 0.3299, 0.511], ["H", "4a", 0.1927, 0.2781, 0.0918], ["H", "4a", 0.1546, 0.1839, 0.7067], ["H", "4a", 0.2482, 0.0333, 0.968], ["O", "4a", 0.0707, 0.6915, 0.8826], ["O", "4a", 0.1897, 0.8226, 0.2628], ["N", "4a", 0.0784, 0.4296, 0.4621]], "relaxed_in": "r²SCAN+rVV10", "starting_structure": "a measured one from the Crystallography Open Database"}, "values": {"mean_charges_e": {"C": 0.48, "H": 0.29, "O": -1.26, "N": -1.36}, "charges_of_unlike_sites_e": {"C1": 0.02, "C2": 0.45, "C3": 0.63, "C4": -0.01, "C5": 1.31, "H1": 0.09, "H2": 0.53, "H3": 0.08, "H4": 0.65, "H5": 0.11}, "mean_basin_volumes_Å3": {"C": 9.4, "H": 4.6, "O": 17.0, "N": 14.0}}, "ground_state": {"method": "r²SCAN+rVV10", "program": "our DFT code", "energy_above_hull_meV_per_atom": 174, "magnetic_order": "none"}, "notes_on_the_results": {"notes": ["The basins leave out 4% of the cell, where the density is under 0.001 electrons per bohr³.", "The remaining notes are on the crystal's structure and ground state.", "Its volume ends 6% smaller than in the measured structure from which it began. The calculation leaves out thermal and zero-point expansion.", "Learned potentials relaxed some other structures of this formula and put them higher, and DFT didn't calculate them, so one may still be lower."]}, "run_times": {"this_property": ["Our DFT code, r²SCAN+rVV10 single point with Bader charges (52 atoms, 90 k-points): 16 s on 16 vCPUs (AMD EPYC)."]}}